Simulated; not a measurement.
{"formula": "Au8Sn3", "space_group": "C2/m", "property": "Mössbauer parameters", "of": {"nucleus": "197Au"}, "method": {"name": "r²SCAN", "program": "dft", "known_error": "Those of linear gold(I) were 11 to 38% too small, and those of square-planar gold(III) up to 1.9 mm/s off, most of all where the measured one is near zero."}, "notes": ["Spin–orbit coupling is left out, which can move the gradients at and beside Au and Sn. In our tests it moved some heavy elements' by next to nothing, and Bi's in Bi₂Se₃ by over half."], "caution": "Some of these results are doubtful; see the notes after them.", "structure": {"cell": {"a": 8.466, "b": 5.088, "c": 10.463, "beta": 98.84}, "sites": [["Au", "4i", 0.0873, 0, 0.7286], ["Au", "4i", 0.1789, 0, 0.4623], ["Au", "4i", 0.2624, 0, 0.2031], ["Au", "4i", 0.3396, 0, 0.9395], ["Sn", "2a", 0, 0, 0], ["Sn", "4i", 0.4154, 0, 0.6778]], "relaxed_in": "r²SCAN", "starting_structure": "a calculated one from the Alexandria database"}, "values": {"sites": {"Au1": {"isomer_shift_mm_per_s": null, "quadrupole_splitting_mm_per_s": -1.81, "Vzz_1e21_V_per_m2": -15.6, "asymmetry": 0.77, "Vzz_axis": "towards a neighbouring Au"}, "Au2": {"isomer_shift_mm_per_s": null, "quadrupole_splitting_mm_per_s": -1.53, "Vzz_1e21_V_per_m2": -13.5, "asymmetry": 0.67, "Vzz_axis": "towards a neighbouring Sn"}, "Au3": {"isomer_shift_mm_per_s": null, "quadrupole_splitting_mm_per_s": 0.55, "Vzz_1e21_V_per_m2": 5.17, "asymmetry": 0.02, "Vzz_axis": "towards a neighbouring Au"}, "Au4": {"isomer_shift_mm_per_s": null, "quadrupole_splitting_mm_per_s": -1.61, "Vzz_1e21_V_per_m2": -15.2, "asymmetry": 0.05, "Vzz_axis": "towards a neighbouring Au"}}}, "ground_state": {"method": "r²SCAN", "program": "dft", "energy_above_hull_meV_per_atom": 53, "magnetic_order": "none"}, "notes_on_the_results": {"notes": ["The parameters are for atoms at rest. Velocities are for the γ ray of 77.3 keV. The splitting has the sign of eQVzz, for the ground level's tabulated quadrupole moment Q of +547 mb (Stone, IAEA, INDC(NDS)-0833, 2021). A site's number counts its element's sites in the structure's order.", "At Au1 the isomer shift comes out as +1.46 mm/s.", "At Au2 the isomer shift comes out as +1.19 mm/s.", "At Au3 the isomer shift comes out as +0.68 mm/s.", "At Au3, a coarser mesh of k-points changes the quadrupole splitting by 0.04 mm/s.", "At Au4 the isomer shift comes out as +1.34 mm/s.", "By Löwdin's projections in the DFT code, Au1's d orbitals hold 9.70 electrons, and dxy + dx²−y² − (dxz + dyz)/2 − dz² is +0.02, with z along the axis of Vzz; Au2's d orbitals hold 9.73 electrons, and dxy + dx²−y² − (dxz + dyz)/2 − dz² is +0.06, with z along the axis of Vzz; Au4's d orbitals hold 9.70 electrons, and dxy + dx²−y² − (dxz + dyz)/2 − dz² is +0.01, with z along the axis of Vzz. These counts move charge from anions to cations, so they compare only between sites with like neighbours, and to about 0.03 electron. A positive imbalance makes Vzz more positive, but uneven p orbitals, which aren't counted, often outweigh it.", "The isomer shift is against a source in Pt, from the density at the nucleus by a straight line that is fitted to the measured shifts of 12 sites. It misses those by nearly a fifth of their range, so the shift isn't given as a value.", "The remaining notes are on the crystal's structure and ground state.", "The crystal's relaxation began in space group P-1 with 11 atoms in the primitive cell, and ended within 0.03 Å of the higher symmetry of space group C2/m."]}, "run_times": {"this_property": ["r²SCAN single point with electric field gradients (11 atoms, 858 k-points): 49 s on 16 vCPUs (Intel Xeon).", "r²SCAN single point with electric field gradients on a coarser k-mesh as a check (11 atoms, 400 k-points): 2.1 min on 4 vCPUs (Intel Xeon).", "r²SCAN single point (11 atoms, 400 k-points): 46 s on 16 vCPUs (Intel Xeon).", "Together these used 34 vCPU-minutes."]}}